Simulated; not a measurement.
{"formula": "CBr3F", "space_group": "Pnma", "property": "effective masses", "method": {"name": "r²SCAN+rVV10 without spin–orbit coupling or phonons, as the bare bands' conductivity masses, averaged over each edge's carriers at 300 K", "program": "The DFT code and BoltzTraP2 26.3.1"}, "notes": ["A carrier's mass is the harmonic mean over directions.", "The distance to the next band is the least at one k-point, among the states within 0.1 eV of the edge.", "Coordinates of k are in the reciprocal axes of the conventional cell.", "The remaining notes are on the crystal's structure and ground state.", "In a crystal of molecules, the gap in r²SCAN+rVV10 was typically 35 to 45% narrower than by G₀W₀ in our tests."], "structure": {"cell": {"a": 8.381, "b": 9.61, "c": 6.27}, "sites": [["C", "4c", 0.065, 0.25, 0.1058], ["Br", "4c", 0.2094, 0.25, 0.8631], ["Br", "8d", 0.0946, 0.0831, 0.2756], ["F", "4c", 0.4156, 0.25, 0.4695]], "relaxed_in": "r²SCAN+rVV10", "starting_structure": "a calculated one from the Materials Project"}, "values": {"electron_mass_mₑ": 3.3, "electron_masses_by_direction_mₑ": {"along b": 1.4, "along c": 6.7, "along a": 12}, "electron_density_of_states_mass_mₑ": 6.9, "effective_density_of_conduction_states_at_300_K_per_cm3": 4.5e+20, "conduction_bottom_at": "Γ", "distance_to_the_next_conduction_band_eV": 0.0, "hole_mass_mₑ": 3.6, "hole_masses_by_direction_mₑ": {"along b": 1.6, "along a": 9.2, "along c": 12}, "hole_density_of_states_mass_mₑ": 7.1, "effective_density_of_valence_states_at_300_K_per_cm3": 4.7e+20, "valence_top_at": "near k = (0, 0, 0.18)", "distance_to_the_next_valence_band_eV": 0.0}, "ground_state": {"method": "r²SCAN+rVV10", "program": "dft", "energy_above_hull_meV_per_atom": 198, "magnetic_order": "none"}, "notes_on_the_results": {"notes": ["The valence band comes within 0.02 eV of its top at Γ too."], "on_the_method": {"known_error": "We have no test on crystals of molecules or on bands as narrow as its electrons' and holes', whose masses depend strongly on the functional, and whose real carriers often hop as small polarons."}}, "run_times": {"this_property": ["r²SCAN+rVV10 single point with band energies, 5 runs (20 atoms, 24 k-points): from 13 s (bands at 30 k-points) to 37 s (bands at 320 k-points) on 16 vCPUs (Intel Xeon), summing to 2.4 min.", "r²SCAN+rVV10 single point with band energies (20 atoms, 24 k-points, bands at 1 k-point): 14 s on 4 vCPUs (Intel Xeon).", "BoltzTraP2, band interpolation and Boltzmann transport (20 atoms, 10 bands, 426 irreducible k-points): 4 s on 4 vCPUs (AMD EPYC).", "Together these used 39 vCPU-minutes."]}}